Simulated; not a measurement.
{"formula": "Rb2Mo2O7", "space_group": "Ama2", "property": "orbital make-up of the electronic states", "method": {"name": "r²SCAN, with Löwdin's projections of the states", "program": "our DFT code", "known_error": "In our tests on 61 crystals, our DFT code and VASP agreed within 0.05 eV on a centre and 1 point on a share nine times in ten, but another choice of orbitals often changes a share by 10 to 60% of itself, and typically moves a centre by 0.1 eV, or by 0.3 for an early metal's d and 0.7 for a metal's p."}, "notes": ["Our DFT code projects the states on free atoms' orbitals, made orthogonal by Löwdin's method, and our own script averages over energy, so counts and shares are approximate.", "A shell's centre is the mean energy of the middle 80% of its filled states, over all its element's atoms, and its marks are the means around their 10% and 90% points. Its count includes its share of the bonds, so a formally empty shell has one too.", "What a shell has below the lowest energy that is counted, as in the 2s bands of N, O and F, is left out, so its count can be short.", "Energies are from the valence-band top, and states are counted down to −12 eV, or −17 for Rb 4p. A shell may have gaps between its marks, so its centre is a mean and needn't be a level. Weight in a distant band can pull a mark far out, and the centre too.", "The shares of the highest filled and the lowest empty state are means over any states that are degenerate with them. Those within 0.3 eV can differ, since a flatter band nearby can outweigh that state.", "The rest of the states lies in shells that aren't named, such as most elements' outer s, or in no orbital, as between the atoms. Most metals' empty p shells aren't projected on, so their neighbours' counts and shares take in part of that weight.", "These states are calculated without spin–orbit coupling, which would split Rb 4p.", "The remaining notes are on the crystal's structure and ground state.", "A real form can lie above another if it is made at high pressure or temperature. DFT can also misrank two forms, as r²SCAN puts rutile above anatase, and hcp Co above bcc.", "In a wide-gap oxide of Ti, V, Nb, Ta, Mo or W, the gap in r²SCAN is typically 0 to 15% below the measured edge of absorption, by our tests."], "caution": "The crystal's structure or ground state is in some doubt; see the notes after the results.", "values": {"filled_shells": {"Rb 4p": {"electrons_per_atom": 6.0, "centre_eV": -8.08, "lower_mark_eV": -8.5, "upper_mark_eV": -7.8}, "Mo 4d": {"electrons_per_atom": 3.4, "centre_eV": -3.29, "lower_mark_eV": -4.5, "upper_mark_eV": -2.4}, "O 2p": {"electrons_per_atom": 4.8, "centre_eV": -1.62, "lower_mark_eV": -3.8, "upper_mark_eV": -0.2}}, "shares_within_0.3_eV_of_the_valence_band_top_percent": {"O 2p": 98, "the rest": 2}, "shares_within_0.3_eV_of_the_conduction_band_bottom_percent": {"Mo 4d": 60, "O 2p": 34, "the rest": 6}, "shares_of_the_highest_filled_state_percent": {"O 2p": 99, "the rest": 1}, "shares_of_the_lowest_empty_state_percent": {"Mo 4d": 61, "O 2p": 32, "the rest": 7}}, "structure": {"cell": {"a": 11.918, "b": 12.881, "c": 10.267}, "sites": [["Rb", "4a", 0, 0, 0], ["Rb", "4b", 0.25, 0.0166, 0.2406], ["Rb", "4b", 0.25, 0.2486, 0.479], ["Rb", "4b", 0.25, 0.2876, 0.9991], ["Mo", "4a", 0, 0, 0.5652], ["Mo", "4b", 0.25, 0.0327, 0.7898], ["Mo", "8c", 0.0136, 0.2473, 0.7323], ["O", "4b", 0.25, 0.024, 0.9608], ["O", "4b", 0.25, 0.1621, 0.7414], ["O", "8c", 0.0317, 0.1421, 0.6085], ["O", "8c", 0.0383, 0.2053, 0.891], ["O", "8c", 0.1014, 0.3498, 0.6878], ["O", "8c", 0.1113, 0.4814, 0.9619], ["O", "8c", 0.1237, 0.2068, 0.2261], ["O", "8c", 0.1238, 0.4719, 0.2329]], "relaxed_in": "r²SCAN", "starting_structure": "a measured one from the Crystallography Open Database"}, "ground_state": {"method": "r²SCAN", "program": "our DFT code", "energy_above_hull_meV_per_atom": 6, "magnetic_order": "none"}, "notes_on_the_results": {"notes": ["The highest energy at which Rb 4p holds most of the states is −7.69 eV, and the next band begins 2.35 eV above that.", "The remaining notes are on the crystal's structure and ground state.", "The crystal lies 6 meV per atom above another structure of this formula, one built by analogy with a form of K₂Mo₂O₇, in space group P-1."]}, "run_times": {"this_property": ["Our DFT code, r²SCAN single point with density of states (44 atoms, 3×3×3 k-mesh, 245-point k-mesh for the density of states): 3.4 min on 16 vCPUs (AMD EPYC)."]}}